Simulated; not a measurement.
{"formula": "YPd5As", "space_group": "P4/mmm", "property": "band gap", "method": {"name": "HSE06, without phonons or spin–orbit coupling", "program": "dft", "known_error": "In our tests HSE06 closed several narrow gaps, of up to 0.3 eV, and an optical one of 0.75 eV. A zero can also be false where the real crystal has a lower symmetry."}, "structure": {"cell": {"a": 4.08, "c": 7.109}, "sites": [["Y", "1a", 0, 0, 0], ["Pd", "1c", 0.5, 0.5, 0], ["Pd", "4i", 0, 0.5, 0.2924], ["As", "1d", 0.5, 0.5, 0.5]], "relaxed_in": "r²SCAN", "starting_structure": "a calculated one from the Alexandria database"}, "values": {"band_gap_eV": 0.0}, "ground_state": {"method": "r²SCAN", "program": "dft", "energy_above_hull_meV_per_atom": 0, "band_gap_eV": 0.0, "magnetic_order": "none"}, "run_times": {"this_property": ["HSE06 single point with band energies (7 atoms, 128 k-points, bands at 7 k-points): 2.0 min on 16 vCPUs (AMD EPYC)."]}}